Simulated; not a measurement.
{"formula": "Ag2HgSnTe3S", "space_group": "Cm", "property": "surface energy and band edges", "of": {"face": "(0 1 0)", "termination": "Te, with Ag at 0.23 Å beneath it as cut"}, "method": {"name": "r²SCAN+rVV10 on a slab, with HSE06 for the band edges that are marked so", "program": "dft", "known_error": "In our tests on ten faces, ionisation energies were on average 0.4 eV off in HSE06 and 0.8 in r²SCAN, and up to 1.1 and 1.7 too low (MgO), and seven faces' affinities 0.3 and 0.4 eV off on average, and up to 0.9 and 1.2; the surface energy is untested."}, "notes": ["The cut parts a slightly buckled plane of atoms, and a face that ends in the whole plane can have very different values.", "The cut breaks 7.3 Ag–Te (2.75 to 2.80 Å) and 3.6 Hg–Te (2.82 Å) bonds per nm², for the two new faces together.", "The slab is bare and stoichiometric. A learned potential (PET-OMat) chose its cut and starting positions, from which r²SCAN+rVV10 relaxed it, with its middle held. A reconstruction may have been missed.", "The remaining notes are on the crystal's structure and ground state.", "The ground state's two gaps alone don't show whether spin–orbit coupling has inverted the bands.", "r²SCAN+rVV10 puts Cu's and Ag's filled d levels too high, so such a compound's gap is typically 0.6 to 1.1 eV too narrow, and can close."], "caution": "Some of these results are doubtful; see the notes after them.", "values": {"surface_energy_J_per_m2": 0.42, "ionisation_energy_eV": 5.47, "electron_affinity_eV": 5.25, "ionisation_energy_hse06_eV": 5.76, "electron_affinity_hse06_eV": 5.21, "gap_at_face_eV": 0.22, "tensile_surface_stress_averaged_over_directions_N_per_m": 0.3, "outer_atoms_move_out_from_slab_middle_A": {"Te": 0.13}}, "structure": {"cell": {"a": 8.739, "b": 8.94, "c": 7.628, "beta": 124.69}, "sites": [["Ag", "4b", 0, 0.219, 0], ["Hg", "2a", 0.5279, 0, 0.4713], ["Sn", "2a", 0.0243, 0, 0.4622], ["Te", "2a", 0.6351, 0, 0.1879], ["Te", "4b", 0.1214, 0.2446, 0.7298], ["S", "2a", 0.1451, 0, 0.2423]], "relaxed_in": "r²SCAN+rVV10", "starting_structure": "a calculated one from the Open Quantum Materials Database", "slab": {"atoms": 40, "thickness_A": 22.3, "surface_cell": {"a": 7.63, "b": 7.66, "gamma": 110.3}}}, "ground_state": {"method": "r²SCAN+rVV10", "program": "dft", "energy_above_hull_meV_per_atom": 46, "magnetic_order": "none"}, "notes_on_the_results": {"notes": ["Relaxing moves Ag atoms by up to 1.5 Å, so the values are of a face that has rearranged, and may no longer end as it was cut.", "The values leave out spin–orbit coupling, which takes the crystal's gap from 0.22 to 0.12 eV, and can move both band edges. If it inverts the bands, the real face may have states that cross the gap."]}, "run_times": {"this_property": ["The learned potential PET-OMat, first guess at the structure, which DFT may not use (8 atoms): 14 s on 4 vCPUs (AMD EPYC).", "The learned potential PET-OMat, screening and relaxations of candidate slabs, 4 runs (at most 128 atoms): from 54 s (1 face) to 3.4 min (13 faces) on 16 vCPUs, summing to 6.7 min.", "r²SCAN+rVV10 single point, 27 runs: from 23 s (24 atoms, 9 k-points, cell with vacuum) to 6.1 min (64 atoms, 36 k-points, cell with vacuum) on 16 vCPUs (AMD EPYC), summing to 53 min.", "r²SCAN+rVV10 single point, 3 runs (8 atoms): from 30 s (128 k-points) to 41 s (140 k-points) on 4 vCPUs (AMD EPYC), summing to 1.8 min.", "r²SCAN+rVV10 relaxation in a fixed cell, 10 runs (cell with vacuum): from 46 s (24 atoms, 9 k-points, 7 steps) to 6.8 min (64 atoms, 8 k-points, 14 steps) on 16 vCPUs (AMD EPYC), summing to 25 min.", "r²SCAN+rVV10 single point with band energies, 5 runs (cell with vacuum): from 79 s (32 atoms, 20 k-points, bands at 20 k-points) to 5.0 min (64 atoms, 15 k-points, bands at 17 k-points) on 16 vCPUs (AMD EPYC), summing to 18 min.", "r²SCAN+rVV10 single point with band energies (8 atoms, 75 k-points, bands at 1 k-point): 18 s on 4 vCPUs (AMD EPYC).", "HSE06 single point with band energies, 2 runs (8 atoms, 75 k-points): 50 s (bands at 4 k-points) and 64 s (bands at 5 k-points) on 16 vCPUs.", "HSE06 single point, 3 runs: from 96 s (8 atoms, 75 k-points) to 19 min (24 atoms, 9 k-points, cell with vacuum) on 16 vCPUs, summing to 35 min.", "HSE06 single point (48 atoms, 6 k-points, cell with vacuum): 57 min on 32 vCPUs (AMD EPYC).", "Together these used 68 vCPU-hours.", "These runs were for 6 cuts of its faces together."]}}